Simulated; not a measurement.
{"material": "amorphous HfAl₂O₅", "defect": "interstitial Li", "method": "These results are calculated by density functional theory, in the hybrid HSE06 unless a key names another functional. The film is modelled by 6 periodic cells, with no surface, which were chosen from 8 for a low energy and a wide gap. First the learned potential PET-MAD-S 1.6 quenched them from the melt at about 70 K/ps, with springs to keep hot anions from pairing. r²SCAN then aged each by keeping whichever of over 100 local disturbances lowered it, and r²SCAN+rVV10 relaxed it to zero stress. Plain r²SCAN then relaxed its atoms once more. Each site is a random hollow of a cell. The film only relaxes about the defect, and isn't melted or annealed with it, so an impurity that was there during growth may be bonded otherwise. The search can move the defect by a bond or more, and to another place at each charge. Our plane-wave PAW DFT code relaxed each charge at fixed volume and spin, first in r²SCAN (500 eV) from distorted starts and from the neighbouring charges' structures, and then in HSE06 (450 eV) from the best of those, at the k-point (¼, ¼, ¼), with Γ too for the band edges. Spin–orbit coupling and zero-point motion are left out. Charged cells have Kumagai and Oba's correction, and vertical levels that of Gake et al., both in our own code, with the film's dielectric constants from perturbation theory in r²SCAN, at Γ in one to three of its cells.", "known_error": "In our tests, mostly on vacancies, H and main-group guests in oxides and nitrides, a site's thermodynamic level in HSE06 moved by 0.05 eV in VASP at the same structures (root mean square), by 0.2 in a cell four times as large, and by 0.2 with 60% more starts, which moved a mean of six sites by 0.1. Most hardly moved, and a few by 1 eV or more. Those starts moved HSE06's vertical levels by 0.4 eV, and formation energies in both HSE06 and r²SCAN by 0.2, apart from two sites in Si₃N₄. Where we compared them, HSE06's gaps of such cells lay from about 1.5 eV under measured ones (SiO₂ and AlN) to about 1 over (Nb₂O₅), so whether a level near an edge is in a real film's gap isn't settled.", "check_against_measurements": "In HSE06, eleven vertical levels in amorphous oxides were 0.9 eV from measured absorption, photoemission and detrapping energies (root mean square), which misses our bar of 0.6, though an absorption also has the attraction that these leave out. The error in a change was 1.2 eV, against 2.1 for predicting none. HSE06's thermodynamic levels in two silicate glasses failed against redox potentials in melts: under 80% of pairs were in order, and changes were worse than predicting none. A melt compensates each charge and these cells don't, and the errors follow the defect's charge, by about 1 eV for each unit.", "definitions": "A level is the Fermi level at which two relaxed charges are equal in energy, whatever barrier lies between them. A vertical level keeps the atoms of its first charge, and has no attraction between electron and hole. Each method's edges are its own highest filled and lowest empty levels of the same cell with nothing added. They can be tail states, and they and the film's own traps can lie on the miscoordinated atoms that a fast quench leaves. U is the level at which a charge gains an electron less that at which it loses one. It is given only at sites where every carrier is on or beside the defect, and the spin on the Li changes in both steps with no bond between anions made or broken, so its mean needn't be the difference of the mean levels. A carrier counts as spread if under about half of it lies in a sphere of 15 atoms' volume. So small a cell can't hold a shallow, hydrogen-like state. A state with no unpaired electron is spin-restricted. Each method has its own state of each charge, which is the lowest that it found, except that one with a spread carrier has to be 0.7 eV lower to count, and one with a carrier trapped elsewhere 0.5 eV. Charges that weren't tried can be lower, as the film itself can trap further carriers. A bond is any contact within 0.45 Å of the covalent radii's sum that no third atom bridges at over 80°. Formation energies have the Fermi level at the method's own valence edge, and exchange atoms with bcc Li. They leave out what the glass itself gained, where undoing the defect shows a gain. If the Li held all the change, its formal valence would be the charge. An atom's spin or share is that in its Voronoi cell.", "charges_tried": ["+1", "0"], "site": "5 of 6", "place_angstrom": [6.28, 3.2, 0.91], "the_host_cells_atoms_by_number_of_bonds_in_r2scan": {"Al": {"4": 15, "5": 12, "6": 1}, "Hf": {"5": 1, "6": 10, "7": 3}, "O": {"2": 6, "3": 56, "4": 8}}, "structure_before_relaxing_made_from_the_r2scan_host": {"lattice_angstrom": [[10.618, 0.159, -0.004], [0.159, 11.308, 0.23], [-0.005, 0.229, 10.898]], "positions_angstrom": {"Al1": [0.99, 9.96, 5.15], "Al2": [2.52, 11.26, 3.13], "Al3": [4.6, 9.72, 4.42], "Al4": [9.24, 10.96, 9.61], "Al5": [4.25, 2.27, 3.97], "Al6": [3.45, 5.4, 7.94], "Al7": [0.37, 10.29, 1.71], "Al8": [7.95, 9.86, 1.03], "Al9": [1.33, 5.86, 6.26], "Al10": [2.02, 4.98, 10.68], "Al11": [8.77, 0.58, 6.3], "Al12": [4.76, 6.37, 10.6], "Al13": [8.96, 1.45, 0.62], "Al14": [5.3, 5.09, 2.77], "Al15": [1.32, 0.73, 10.4], "Al16": [6.18, 1.04, 2.01], "Al17": [0.28, 8.64, 10.12], "Al18": [4.34, 3.21, 1.13], "Al19": [1.11, 1.17, 5.49], "Al20": [1.08, 3.37, 8.15], "Al21": [9.32, 8.65, 3.55], "Al22": [3.36, 9.65, 9.55], "Al23": [10.14, 5.83, 8.77], "Al24": [3.46, 7.29, 4.1], "Al25": [6.49, 0.38, 4.96], "Al26": [2.28, 7.64, 0.85], "Al27": [2.99, 8.5, 6.92], "Al28": [2.62, 1.19, 8.22], "Hf29": [7.99, 7.47, 10.2], "Hf30": [9.93, 8.75, 7.07], "Hf31": [6.82, 5.94, 7.63], "Hf32": [9.13, 1.92, 3.62], "Hf33": [6.51, 9.34, 7.4], "Hf34": [1.32, 2.82, 2.35], "Hf35": [6.52, 7.05, 4.59], "Hf36": [5.72, 0.67, 9.84], "Hf37": [5.57, 2.73, 7.17], "Hf38": [8.48, 2.88, 8.6], "Hf39": [5.12, 9.12, 1.51], "Hf40": [1.18, 5.87, 3.1], "Hf41": [9.1, 4.32, 5.71], "Hf42": [8.8, 5.41, 2.33], "O43": [9.84, 7.03, 2.91], "O44": [-0.4, 8.75, 5.03], "O45": [10.76, 5.18, 5.09], "O46": [4.16, 9.29, 8.01], "O47": [4.97, 4.94, 0.99], "O48": [6.89, 5.74, 3.03], "O49": [3.45, 5.52, 9.72], "O50": [10.42, 11.64, 10.9], "O51": [6.49, 10.65, 1.79], "O52": [8.18, 5.79, 0.59], "O53": [8.33, 10.14, 6.82], "O54": [2.52, 7.51, 2.63], "O55": [5.89, 7.5, 6.52], "O56": [1.64, 2.17, 9.41], "O57": [6.76, 1.24, 6.45], "O58": [10.59, 6.75, 7.27], "O59": [5.05, 4.78, 7.62], "O60": [10.23, 1.65, 1.87], "O61": [4.64, 5.96, 4.13], "O62": [2.31, 4.28, 3.22], "O63": [3.49, 8.68, 5.24], "O64": [6.07, 6.77, 9.51], "O65": [2.81, 6.82, 7.22], "O66": [4.97, 3.37, 2.82], "O67": [10.62, 11.42, 5.97], "O68": [7.7, 8.43, 4.06], "O69": [5.77, 10.23, 5.6], "O70": [8.99, 0.97, 8.14], "O71": [7.84, 5.96, 5.76], "O72": [7.95, 7.96, 8.06], "O73": [8.13, 0.37, 4.42], "O74": [9.1, 2.97, 10.39], "O75": [4.14, 7.57, 0.55], "O76": [10.39, 9.83, 8.73], "O77": [0.83, 8.78, 0.91], "O78": [2.26, -0.05, 4.84], "O79": [2.14, 8.4, 9.92], "O80": [8.38, 5.52, 8.87], "O81": [8.55, 3.84, 3.77], "O82": [9.14, 2.3, 5.74], "O83": [1.06, 10.2, 3.36], "O84": [5.16, 8.28, 3.45], "O85": [6.88, 8.38, 0.8], "O86": [0.81, 4.68, 9.48], "O87": [9.29, 9.92, 2.24], "O88": [1.63, 1.9, 6.98], "O89": [1.64, 6.0, 0.91], "O90": [4.33, 1.43, 8.38], "O91": [7.76, 1.75, 1.97], "O92": [5.18, 1.71, 0.68], "O93": [10.57, 4.48, 2.12], "O94": [4.48, 10.43, 10.74], "O95": [1.75, 0.12, 1.15], "O96": [4.0, 10.35, 2.89], "O97": [7.82, 0.41, 10.65], "O98": [10.08, 7.26, 9.83], "O99": [0.55, 2.11, 4.11], "O100": [2.31, 11.07, 9.36], "O101": [10.04, 3.94, 7.63], "O102": [2.12, 4.47, 7.22], "O103": [8.93, 9.39, 10.57], "O104": [7.35, 3.9, 7.08], "O105": [2.63, 3.32, 0.68], "O106": [5.53, 1.03, 3.66], "O107": [4.38, 2.61, 5.63], "O108": [2.01, 6.57, 4.81], "O109": [2.95, 1.66, 2.95], "O110": [6.58, 10.49, 9.0], "O111": [6.56, 2.34, 9.05], "O112": [1.36, 9.09, 6.71], "Li113": [6.28, 3.2, 0.91]}}, "gap_in_hse06_ev": 5.74, "gap_in_r2scan_ev": 4.64, "levels": [{"charges": "+1/0", "above_valence_edge_in_hse06_ev": 5.32, "below_conduction_edge_in_hse06_ev": 0.43, "above_valence_edge_in_r2scan_ev": 4.42, "notes_on_hse06": ["Here a carrier lies mainly on the film's atoms beyond the defect's first neighbours at charge 0, in a trap that the film has anyway or that the defect made."]}], "states_in_hse06": [{"charge": "+1", "unpaired_electrons": 0, "lowest_of_the_charges_tried_at_fermi_levels": "below 5.32 eV", "formation_energy_in_r2scan_ev": -4.69, "correction_included_in_hse06_ev": 0.19, "bonds_of_the_added_Li": "O at 1.86, O at 1.97, O at 2.08, O at 2.15 Å", "other_minima": [{"uncorrected_energy_over_this_in_hse06_ev": 0.08, "unpaired_electrons": 0}], "unpaired_electrons_tried_in_either_method": [0], "starts": {"HSE06": 2, "r²SCAN": 9}, "largest_force_ev_per_angstrom": 0.044, "relaxed_positions_of_atoms_that_moved_over_0.15_angstrom": {"Hf42": [8.78, 5.48, 2.48], "O52": [8.39, 5.73, 0.62], "Li113": [9.73, 4.39, 0.09]}}, {"charge": "0", "unpaired_electrons": 1, "carriers": "some trapped elsewhere in the film", "lowest_of_the_charges_tried_at_fermi_levels": "above 5.32 eV", "formation_energy_in_r2scan_ev": -0.26, "bonds_of_the_added_Li": "O at 1.88, O at 1.94, O at 2.10, O at 2.22 Å", "atoms_with_most_spin": [{"atom": "Hf42", "spin": 0.32, "from_the_added_atom_angstrom": 2.8, "bonds": "O at 1.96, O at 2.02, O at 2.06, O at 2.10, O at 2.13 Å"}, {"atom": "Hf35", "spin": 0.28, "from_the_added_atom_angstrom": 5.9, "bonds": "O at 1.92, O at 2.09, O at 2.09, O at 2.21, O at 2.23, O at 2.29 Å"}], "other_minima": [{"uncorrected_energy_over_this_in_hse06_ev": 0.08, "unpaired_electrons": 1}, {"uncorrected_energy_over_this_in_hse06_ev": 0.26, "unpaired_electrons": 1}], "unpaired_electrons_tried_in_either_method": [1], "starts": {"HSE06": 3, "r²SCAN": 23}, "largest_force_ev_per_angstrom": 0.024, "relaxed_positions_of_atoms_that_moved_over_0.15_angstrom": {"Al14": [5.14, 5.07, 2.75], "Hf35": [6.66, 6.96, 4.5], "Hf42": [8.72, 5.54, 2.57], "O43": [9.96, 7.15, 2.9], "O47": [4.8, 4.89, 0.97], "O48": [6.72, 5.74, 2.8], "O52": [8.42, 5.82, 0.66], "Li113": [9.69, 4.43, 0.16]}}]}